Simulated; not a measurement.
{"formula": "Ca4Al6O12S", "space_group": "I-43m", "property": "spin–orbit splittings at the band edges", "method": {"name": "r²SCAN with spin–orbit coupling", "program": "dft", "known_error": "In our tests on 11 semiconductors with no atom heavier than tellurium, r²SCAN's split-off energies were typically 5% under the measured ones (in Carrier and Wei, arXiv:cond-mat/0403409), while its gaps are usually too narrow, and its spin splittings have had only one test against measurement (Sakano et al., arXiv:1205.3005)."}, "notes": ["The bands, and so the gap, were made self-consistent with spin–orbit coupling, with no atom moved.", "The remaining notes are on the crystal's structure and ground state.", "The gap in r²SCAN is typically 20 to 30% too narrow, by our tests."], "values": {"r²SCAN_gap_without_the_coupling_eV": 4.25, "r²SCAN_gap_with_the_coupling_eV": 4.23, "valence_top_at": "Γ", "conduction_bottom_at": "Γ", "valence_split_off_energy_eV": 0.057, "valence_spin_splitting_meV": 0, "conduction_spin_splitting_meV": 0, "conduction_spin_splitting_coefficient_α_eV_Å": "under 0.05"}, "structure": {"cell": {"a": 9.022}, "sites": [["Ca", "8c", 0.1777, 0.1777, 0.1777], ["Al", "12d", 0.25, 0.5, 0], ["O", "24g", 0.146, 0.146, 0.4252], ["S", "2a", 0, 0, 0]], "relaxed_in": "r²SCAN", "starting_structure": "a calculated one from the Materials Project"}, "ground_state": {"method": "r²SCAN", "program": "dft", "energy_above_hull_meV_per_atom": 11, "magnetic_order": "none"}, "notes_on_the_results": {"notes": ["Without the coupling, the valence edge at Γ is a threefold level. With it, the edge there is fourfold, counting spins, and a twofold level lies 57 meV lower, which is the split-off energy.", "Without the coupling, the conduction edge isn't a threefold level that lies clear of the other bands, so it gets no split-off energy.", "Spins at the valence edge: the band's two branches lie within 1 meV of each other. At Γ the level is fourfold, or nearly, so no one Rashba coefficient describes it.", "Spins at the conduction edge: the band's two branches lie within 1 meV of each other. Near Γ they have no splitting that is linear in k, or one with a coefficient under 0.05 eV Å."]}, "run_times": {"this_property": ["r²SCAN+SOC single point with band energies (23 atoms, 3×3×3 k-mesh, with a search for the band edges): 2.4 min on 16 vCPUs (Intel Xeon)."]}}